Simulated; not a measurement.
{"formula": "Ti4O3N", "space_group": "Pm-3m", "property": "band gap", "method": {"name": "HSE06, without phonons or spin–orbit coupling", "program": "dft", "known_error": "In our tests HSE06 left no gap in two magnets that are measured to have one of about 1 eV or more."}, "notes": ["The calculation keeps the crystal's symmetry, so it could miss a gap that needs orbitals or charges to order, or atoms to pair.", "The remaining notes are on the crystal's structure and ground state.", "Without a U, r²SCAN can turn an insulating oxide or halide with moments into a metal.", "r²SCAN can give a metal moments that are too large, or that the real one lacks, and can choose the wrong order."], "caution": "Some of these results are doubtful; see the notes after them.", "structure": {"cell": {"a": 4.262}, "sites": [["Ti", "1a", 0, 0, 0], ["Ti", "3c", 0, 0.5, 0.5], ["O", "3d", 0.5, 0, 0], ["N", "1b", 0.5, 0.5, 0.5]], "relaxed_in": "r²SCAN", "starting_structure": "an ordered model of a disordered alloy, made by putting other elements into a structure from the Materials Project or the Crystallography Open Database and relaxing it with the learned potential PET-OMat"}, "values": {"band_gap_eV": 0.0, "sizes_of_the_largest_moments_within_atomic_spheres_μB": {"Ti": 1.04}}, "ground_state": {"method": "r²SCAN", "program": "dft", "energy_above_hull_meV_per_atom": 207, "band_gap_eV": 0.0, "magnetic_order": "ferrimagnetic"}, "notes_on_the_results": {"notes": ["Neither spin has a gap at the Fermi level in HSE06.", "HSE06's run for the gap ends with other moments than the ground state's: the net moment per formula unit goes from 0.25 to 1.35 μB."]}, "run_times": {"this_property": ["HSE06 single point with band energies (8 atoms, 256 k-points, bands at 3 k-points, spin-polarised): 3.2 min on 16 vCPUs (AMD EPYC).", "PBEsol+U single point, 4 runs (8 atoms, 32 k-points, spin-polarised): 3 to 12 s each on 4 vCPUs (AMD EPYC), summing to 22 s.", "PBEsol+U search for the lowest filling of the orbitals (8 atoms, 32 k-points, spin-polarised, light settings): 14 s on 4 vCPUs (AMD EPYC).", "PBEsol+U single point, 3 runs (8 atoms, 32 k-points, spin-polarised): 4 to 9 s each on 4 vCPUs (AMD EPYC), summing to 17 s.", "HSE06 single point (8 atoms, 256 k-points, spin-polarised): 55 s on 16 vCPUs (AMD EPYC).", "Together these used 69 vCPU-minutes."]}}